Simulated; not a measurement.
{"formula": "Sc2ZrRh5Ge2", "space_group": "P4/mbm", "property": "electric field gradients and quadrupole couplings", "method": {"name": "r²SCAN", "program": "dft", "known_error": "In our tests on 74 crystals, 83 quadrupole couplings of various elements lay typically 10% from the measured ones, and within 25% four times in five, though small ones can be far off."}, "notes": ["The gradients are for atoms at rest. Vzz is the tensor's principal value of largest size. A coupling is the size of eQVzz/h, for the isotope's tabulated quadrupole moment Q (Stone, IAEA, INDC(NDS)-0833, 2021). A site's number counts its element's sites in the structure's order."], "caution": "Some of these results are doubtful; see the notes after them.", "values": {"sites": {"Sc": {"Vzz_1e21_V_per_m2": -1.02, "asymmetry": 0.83, "Vzz_axis": "at right angles to c (towards a neighbouring Ge)", "isotope": "45Sc", "quadrupole_coupling_size_MHz": 5.43, "highest_NQR_line_MHz": 1.08}, "Zr": {"Vzz_1e21_V_per_m2": -1.8, "asymmetry": 0.0, "isotope": "91Zr", "quadrupole_coupling_size_MHz": 7.65, "highest_NQR_line_MHz": 2.3}, "Rh1": {"Vzz_1e21_V_per_m2": 4.22, "asymmetry": 0.33}, "Rh2": {"Vzz_1e21_V_per_m2": 5.43, "asymmetry": 0.97}, "Ge": {"Vzz_1e21_V_per_m2": -3.79, "asymmetry": 0.24, "isotope": "73Ge", "quadrupole_coupling_size_MHz": 18.0, "highest_NQR_line_MHz": 2.98}}}, "structure": {"cell": {"a": 9.483, "c": 3.618}, "sites": [["Sc", "4g", 0.1711, 0.6711, 0], ["Zr", "2a", 0, 0, 0], ["Rh", "2c", 0, 0.5, 0.5], ["Rh", "8j", 0.0699, 0.2086, 0.5], ["Ge", "4g", 0.3734, 0.8734, 0]], "relaxed_in": "r²SCAN", "starting_structure": "a calculated one from the Alexandria database"}, "ground_state": {"method": "r²SCAN", "program": "dft", "energy_above_hull_meV_per_atom": 91, "magnetic_order": "none"}, "notes_on_the_results": {"notes": ["At Zr, Rh1, Rh2 and Ge, a coarser mesh of k-points may change the gradient by up to a quarter, or by 0.04 × 10²¹ V/m² where it is small.", "Where the asymmetry is near 1, Vzz's sign and axis say little."]}, "run_times": {"this_property": ["r²SCAN single point with electric field gradients, 2 runs (20 atoms): 9 s (288 k-points) and 13 s (576 k-points) on 16 vCPUs (AMD EPYC)."]}}